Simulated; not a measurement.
{"formula": "Ra2YPuO6", "space_group": "Fm-3m", "property": "magnetic ground state among collinear orders", "method": {"name": "r²SCAN", "program": "dft", "known_error": "On compounds of Ce, Yb and the actinides in our tests, it told rightly whether a magnet has a net moment or is an antiferromagnet in 29 of 41, and gave moments to 30 of 43 that have no magnetic order."}, "notes": ["The moments are spins alone, and a site's is that within a sphere whose radius is about 0.4 of its atom's shortest bond.", "The values with spin–orbit coupling rest on a further run, with no atom moved and the spins started along c. All the others leave it out. A small change in an actinide's spin doesn't show that the coupling matters little.", "Nearly all the compounds of Ra from which the hull is built are copies of like elements' compounds, so a missing competing phase is likelier than usual.", "A partly filled 5f shell has several states in r²SCAN, and a calculation can end in one that is up to 0.1 eV per atom above the lowest, with another gap and another ranking of the magnetic orders.", "The moments on plutonium are the spins alone, without the orbital moment, which opposes the spin and is usually as large or larger. The real moments on plutonium, and their order, may be quite different, or they may vanish.", "The fillings of the 5f orbitals in these states weren't compared, so some of the difference between them may not be a coupling of the spins.", "r²SCAN puts the filled 5f levels of plutonium too high and the empty ones too low, so the real gap may be much wider than r²SCAN's, as it was by 1.5 to 2 eV in our tests of three dioxides."], "caution": "Some of these results are doubtful; see the notes after them.", "structure": {"cell": {"a": 8.772}, "sites": [["Ra", "8c", 0.25, 0.25, 0.25], ["Y", "4a", 0, 0, 0], ["Pu", "4b", 0.5, 0.5, 0.5], ["O", "24e", 0.2563, 0, 0]], "relaxed_in": "r²SCAN", "starting_structure": "a guess, made by putting other elements into another crystal's structure, with its cell estimated from like compounds, by learned potentials and a fit to DFT's volumes"}, "values": {"magnetic_order": "antiferromagnetic", "kind_of_order_is_decided_in_this_method": true, "net_moment_μB_per_formula_unit": 0.0, "site_moments_μB": {"Pu": [2.8, -2.72], "O": [0.02, -0.02]}, "with_spin_orbit": {"sizes_of_spin_moments_μB": {"Pu": 2.54}}, "without_it_on_the_same_k_points": {"sizes_of_spin_moments_μB": {"Pu": 2.8}}, "list_of_orders_from_another_structure_or_filling": [{"order": "the ground state's order (spins opposed in half of the Pu–Pu pairs at 6.20 Å)", "energy_meV_per_magnetic_atom": -47}, {"order": "parallel spins", "energy_meV_per_magnetic_atom": 0}, {"order": "spins opposed in 2/3 of the Pu–Pu pairs at 6.20 Å", "energy_meV_per_magnetic_atom": 0.2}]}, "ground_state": {"method": "r²SCAN", "program": "dft", "energy_above_hull_meV_per_atom": 0}, "notes_on_the_results": {"notes": ["By their coarse meshes of k-points, the list's energies can be several meV off.", "The runs in the list of orders had another structure, spin state or filling of the orbitals than the ground state, so their energies don't measure the coupling of its spins.", "Spins are opposed in half of the Pu–Pu pairs at 6.20 Å and in all at 8.77 Å. The spins form alternating (111) layers, 5.1 Å apart. With its spins parallel, the net moment is 3.00 μB per formula unit, which counts the spin outside the spheres too.", "This is the lowest state found from 11 collinear starts. The list's distances and energies, per Pu, are from rougher runs with fewer k-points, on one structure close to the final one. With the two compared states relaxed and with the full k-points, this state lies 47 meV per Pu below parallel spins.", "Parallel spins gain 352 meV per Pu on leaving the crystal's symmetry, under which the electrons share a degenerate level's orbitals equally. That comes from filling some of those orbitals rather than others, together with the distortion, and mostly from the filling if the atoms hardly move. The comparison of the orders allows for it.", "Spin–orbit coupling, which the search of orders leaves out, splits an f shell's levels by itself, so the real crystal may gain nothing by distorting."]}}